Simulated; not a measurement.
{"formula": "Zr2IrCu", "space_group": "P2_1/m", "property": "electric field gradients and quadrupole couplings", "method": {"name": "r²SCAN", "program": "dft", "known_error": "These runs use's own PAW data, which differ from the ground state's."}, "notes": ["The gradients are for atoms at rest. Vzz is the tensor's principal value of largest size. A coupling is the size of eQVzz/h, for the isotope's tabulated quadrupole moment Q (Stone, IAEA, INDC(NDS)-0833, 2021). A site's number counts its element's sites in the structure's order.", "Spin–orbit coupling is left out, which can move the gradients at and beside Ir. In our tests it moved some heavy elements' by next to nothing, and Bi's in Bi₂Se₃ by over half."], "caution": "Some of these results are doubtful; see the notes after them.", "structure": {"cell": {"a": 5.286, "b": 4.23, "c": 6.677, "beta": 105.03}, "sites": [["Zr", "2e", 0.215, 0.25, 0.4352], ["Zr", "2e", 0.2247, 0.25, 0.9446], ["Ir", "2e", 0.675, 0.25, 0.7842], ["Cu", "2e", 0.6662, 0.25, 0.2923]], "relaxed_in": "r²SCAN", "starting_structure": "a calculated one from the Alexandria database"}, "values": {"sites": {"Zr1": {"Vzz_1e21_V_per_m2": 3.41, "asymmetry": 0.72, "isotope": "91Zr", "quadrupole_coupling_size_MHz": 14.5, "highest_NQR_line_MHz": 4.02}, "Zr2": {"Vzz_1e21_V_per_m2": -3.38, "asymmetry": 0.6, "isotope": "91Zr", "quadrupole_coupling_size_MHz": 14.4, "highest_NQR_line_MHz": 4.07}, "Ir": {"Vzz_1e21_V_per_m2": 28.2, "asymmetry": 0.48, "Vzz_axis": "along c", "isotope": "191Ir", "quadrupole_coupling_size_MHz": 556, "highest_NQR_line_MHz": 288}, "Cu": {"Vzz_1e21_V_per_m2": 3.81, "asymmetry": 0.63, "isotope": "63Cu", "quadrupole_coupling_size_MHz": 20.3, "highest_NQR_line_MHz": 10.8}}}, "ground_state": {"method": "r²SCAN", "program": "dft", "energy_above_hull_meV_per_atom": 0, "magnetic_order": "none"}, "notes_on_the_results": {"notes": ["By Löwdin's projections in the DFT code, Ir's d orbitals hold 8.02 electrons, and dxy + dx²−y² − (dxz + dyz)/2 − dz² is −0.03, with z along the axis of Vzz. These counts move charge from anions to cations, so they compare only between sites with like neighbours, and to about 0.03 electron. A positive imbalance makes Vzz more positive, but uneven p orbitals, which aren't counted, often outweigh it.", "The gradient at Ir is less sure than the known error says.", "At Zr1, Zr2 and Cu, a coarser mesh of k-points may change the gradient by up to a quarter, or by 0.04 × 10²¹ V/m² where it is small."]}, "run_times": {"this_property": ["r²SCAN single point with electric field gradients (8 atoms, 2,704 k-points): 65 s on 16 vCPUs (Intel Xeon).", "r²SCAN single point with electric field gradients on a coarser k-mesh as a check (8 atoms, 1,260 k-points): 41 s on 4 vCPUs (AMD EPYC).", "r²SCAN single point (8 atoms, 616 k-points): 19 s on 16 vCPUs (AMD EPYC).", "Together these used 25 vCPU-minutes."]}}